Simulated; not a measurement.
{"formula": "Na11Li5Ba14N6", "space_group": "F-43m", "property": "surface energy and work function", "of": {"face": "(1 1 0)", "termination": "2 Ba, with 2 Na at 0.31 Å and 2 Ba at 1.00 Å beneath it as cut"}, "method": {"name": "r²SCAN on a slab", "program": "dft"}, "notes": ["The cut isn't flat, but goes round some atoms.", "The slab is bare and stoichiometric. A learned potential (PET-OMat) chose its cut and starting positions, from which r²SCAN relaxed it, with its middle held."], "caution": "Some of these results are doubtful; see the notes after them.", "structure": {"cell": {"a": 17.846}, "sites": [["Na", "4a", 0, 0, 0], ["Na", "16e", 0.1723, 0.1723, 0.1723], ["Na", "24g", 0.5093, 0.25, 0.25], ["Li", "4b", 0.5, 0.5, 0.5], ["Li", "16e", 0.8175, 0.8175, 0.8175], ["Ba", "16e", 0.3981, 0.3981, 0.3981], ["Ba", "16e", 0.6024, 0.6024, 0.6024], ["Ba", "24f", 0.2162, 0, 0], ["N", "24f", 0.354, 0, 0]], "relaxed_in": "r²SCAN", "starting_structure": "a calculated one from the Materials Project", "slab": {"atoms": 72, "thickness_A": 12.6, "surface_cell": {"a": 12.62, "b": 17.85, "gamma": 90.0}}}, "values": {"surface_energy_J_per_m2": null, "work_function_eV": null}, "ground_state": {"method": "r²SCAN", "program": "dft", "energy_above_hull_meV_per_atom": 31, "magnetic_order": "none"}, "notes_on_the_results": {"notes": ["More than 3.5 Å below the face, neighbouring atoms move 5.1 Å against each other as the slab relaxes, so it may no longer be a piece of this crystal. So its figures are unreliable, and none is given as a value.", "The cut breaks 7.1 Na–Ba (3.86 to 4.23 Å) and 3.6 Na–Li (3.53 Å) bonds per nm², besides 10.7 Na–Ba (4.40 to 4.50 Å) contacts, for the two new faces together.", "The remaining notes are on the crystal's structure and ground state.", "The crystal's relaxation moved far from the starting structure."], "on_the_method": {"known_error": "None applies, since it gives no value."}}, "run_times": {"this_property": ["The learned potential PET-OMat, first guess at the structure, which DFT may not use (36 atoms): 11 s on 4 vCPUs (AMD EPYC).", "The learned potential PET-OMat, screening and relaxations of candidate slabs, 3 runs (at most 112 atoms): from 60 s (1 face) to 5.9 min (8 faces) on 16 vCPUs, summing to 9.7 min.", "r²SCAN relaxation in a fixed cell, 6 runs (9 k-points, cell with vacuum): from 27 s (36 atoms, 6 steps) to 6.3 min (72 atoms, 8 steps) on 16 vCPUs, summing to 15 min.", "r²SCAN single point, 9 runs: from 21 s (36 atoms, 25 k-points, cell with vacuum) to 9.6 min (36 atoms, 220 k-points) on 16 vCPUs, summing to 30 min.", "Together these used 15 vCPU-hours.", "These runs were for 6 cuts of its faces together."]}}